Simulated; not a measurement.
{"formula": "BaAu2Bi4", "space_group": "P4_2/mnm", "property": "optical response and colour of a metal", "method": {"name": "r²SCAN+rVV10", "program": "dft", "known_error": "In our tests on 21 metals, its reflectance near 633 nm missed the measured one by 4 percentage points in the median, but by 19 to 28 in copper, TiN and AuAl₂, and in an earlier test by 38 in VN."}, "notes": ["The spectrum is that of independent particles, without local fields or spin–orbit coupling. The free electrons' damping isn't calculated, but taken as 0.1 eV. The transitions between bands are smeared by 0.1 eV, and their lifetimes, which would smooth peaks and dips, are left out.", "A reflectance is a flat surface's at normal incidence, and the colour is that of its mirror reflection in daylight. They and ε are means over polarisations. The film is free-standing and has that mean ε, and the sunlight is AM1.5G. The sphere is far smaller than the wavelength, and a value for a range is a mean over photon energy.", "r²SCAN+rVV10 puts the filled d bands of Au too high, so any transitions from them begin too low, in a true metal by some tenths of an eV.", "The lowest plasmon is taken as the first energy at which ε₁ rises through zero with an ε₂ under 2, or under 5 if that zero is sharp. The strongest peak of energy loss can lie far higher. Over 8 eV ε₁ often grazes zero, so the plasmon can be many eV wide, and another zero could have counted. Its energy hasn't been tested against measurement."], "caution": "The crystal's structure or ground state is in some doubt; see the notes after the results.", "values": {"unscreened_plasma_energy_of_free_electrons_eV": 3.38, "least_unscreened_plasma_energy_over_polarisations_eV": 3.16, "polarisation_of_plasmon_and_onset": "none, as they are those of the mean ε", "lowest_plasmon_eV": 11.35, "interband_onset_eV": null, "reflectance_percent": {"450 nm": 58, "550 nm": 61, "633 nm": 59, "650 nm": 59}, "permittivity_at_633_nm": {"ε1": 0.84, "ε2": 30}, "interband_ε2": {"0.5 eV": 43, "0.75 eV": 24, "1 eV": 32, "1.25 eV": 34, "1.5 eV": 31, "2 eV": 30, "3 eV": 17, "5 eV": 6.8}, "colour_CIELAB": {"L*": 82, "a*": -2, "b*": 3, "C*": 3}, "sunlight_absorbed_by_an_opaque_piece_percent": 41, "daylight_through_a_10_nm_film_percent": 17, "width_of_hyperbolic_range_eV": 0.0, "absorption_of_a_small_sphere_in_water_um2_per_um3": {"400 to 700 nm": 12, "700 to 1350 nm": 3.9}, "mean_interband_ε2_from_800_to_2500_nm": 31}, "structure": {"cell": {"a": 9.472, "c": 4.59}, "sites": [["Ba", "2a", 0, 0, 0], ["Au", "4f", 0.2869, 0.2869, 0], ["Bi", "8i", 0.1866, 0.5808, 0]], "relaxed_in": "r²SCAN+rVV10", "starting_structure": "a calculated one from the Alexandria database"}, "ground_state": {"method": "r²SCAN+rVV10", "program": "dft", "energy_above_hull_meV_per_atom": 68, "magnetic_order": "none"}, "notes_on_the_results": {"notes": ["The free electrons' plasma energy is 3.38 eV (3.5 across c and 3.2 along c). The mean ε₁ first rises through zero at 0.73 eV, but with an ε₂ of 27 that is too damped to count as a plasmon. The lowest zero that is sharp, or has little loss, is the plasmon at 11.35 eV.", "Up to 8 eV, the mean ε₂ of the transitions between bands has a local peak of 37 at 1.2 eV. It is already over 1 at 0.3 eV, the lowest energy that is looked at, so no onset is given. A clear window, in which it stays under 1 just above the plasmon, is looked for only where the plasmon lies under 5 eV.", "At 633 nm, by axis, ε is −1.6 + 33i across c and 5.7 + 23i along c. Depending on the polarisation, it reflects 62% across c and 53% along c, a contrast of 10 points by the unrounded values.", "The absorption of a small sphere of it in water has no strong, clear peak between 0.5 and 5 eV, but rises to 78 μm² per μm³ by 5 eV. The sphere's plasmon needs ε₁ near −3.5 and a small ε₂.", "From 1.87 eV to 2.90 eV, ε₁ is negative for one polarisation and positive for another. But to count as hyperbolic it has to be larger in size than ε₂ in both, and no such range is 0.05 eV wide. Within that stretch it comes nearest at 2.36 eV, where ε is −12 + 21i across c and 6.1 + 20i along c.", "The remaining notes are on the crystal's structure and ground state.", "Learned potentials relaxed some other structures of this formula and put them higher, and DFT didn't calculate them, so one may still be lower."]}, "run_times": {"this_property": ["r²SCAN+rVV10 single point with independent-particle optics (14 atoms, 160 k-points, 80-point k-mesh for the optics, 232 bands, k·p interpolation between the k-points): 2.4 min on 4 vCPUs (AMD EPYC)."]}}